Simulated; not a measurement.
{"formula": "Sc4Sb2AsTe", "space_group": "P2/m", "property": "plasma frequency and Fermi velocity", "method": {"name": "r²SCAN", "program": "The DFT code and BoltzTraP2 26.3.1", "known_error": "In our tests on 28 metals, its plasma frequencies missed the measured ones by 13% in the median and were mostly too high, most of all in the magnets Fe and FeSn, at 1.7 and 2.6 times the measured."}, "notes": ["BoltzTraP2 interpolated the bands from 793 irreducible k-points. The sums over the Fermi surface are at 300 K, without spin–orbit coupling. The plasma frequency is Drude's, unscreened. All electrons are taken to have one mean free path λ, which isn't calculated. Correlations that make electrons heavier are left out."], "structure": {"cell": {"a": 7.082, "b": 4.08, "c": 7.081, "beta": 109.25}, "sites": [["Sc", "2m", 0.2328, 0, 0.7382], ["Sc", "2n", 0.2356, 0.5, 0.252], ["Sb", "1a", 0, 0, 0], ["Sb", "1e", 0.5, 0.5, 0], ["As", "1f", 0, 0.5, 0.5], ["Te", "1g", 0.5, 0, 0.5]], "relaxed_in": "r²SCAN", "starting_structure": "a calculated one from the Alexandria database"}, "values": {"plasma_frequency_eV": 3.46, "rms_fermi_velocity_1e5_m_per_s": 6.22, "resistivity_times_mean_free_path_1e-16_ohm_m2": 25.7, "lowest_plasma_frequency_eV": 3.39, "highest_plasma_frequency_eV": 3.52, "resistivity_times_mean_free_path_along_best_axis_1e-16_ohm_m2": 25.2, "resistivity_times_mean_free_path_along_worst_axis_1e-16_ohm_m2": 26.6}, "ground_state": {"method": "r²SCAN", "program": "dft", "energy_above_hull_meV_per_atom": 47, "magnetic_order": "none"}, "notes_on_the_results": {"notes": ["The plasma frequency is 3.52 eV along b, 3.48 at 7° from the normal to the ab plane and 3.39 at 7° from a, with a root mean square of 3.46. On their own k-mesh, these sums have 0.29 states per eV and atom at the Fermi level.", "The resistivity times λ is 25.2 × 10⁻¹⁶ Ω m² along b, 25.3 at 19° from the normal to the ab plane and 26.6 at 19° from a, with a harmonic mean of 25.7."]}, "run_times": {"this_property": ["r²SCAN single point with band energies, 5 runs (8 atoms, 240 k-points): from 10 s (bands at 113 k-points) to 18 s (bands at 793 k-points) on 16 vCPUs (AMD EPYC), summing to 66 s.", "BoltzTraP2, band interpolation and Boltzmann transport, 3 runs (8 atoms, 6 bands): from 4 s (113 irreducible k-points) to 5 s (793 irreducible k-points) on 4 vCPUs (AMD EPYC), summing to 13 s.", "Together these used 18 vCPU-minutes."]}}